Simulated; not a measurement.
{"formula": "HfP2O7", "space_group": "P2_1/c", "property": "band gap", "method": {"name": "HSE06, without phonons or spin–orbit coupling, but for the values that name the coupling", "program": "dft"}, "notes": ["The change that spin–orbit coupling makes to the gap is from HSE06 made self-consistent with it.", "Coordinates of k are in the reciprocal axes of the conventional cell."], "caution": "The crystal's structure or ground state is in some doubt; see the notes after the results.", "structure": {"cell": {"a": 5.36, "b": 12.884, "c": 10.101, "beta": 122.06}, "sites": [["Hf", "4e", 0.1001, 0.1485, 0.3408], ["P", "4e", 0.3165, 0.6896, 0.5678], ["P", "4e", 0.4262, 0.0267, 0.6949], ["O", "4e", 0.1145, 0.6763, 0.3936], ["O", "4e", 0.1771, 0.7457, 0.1367], ["O", "4e", 0.1775, 0.525, 0.1996], ["O", "4e", 0.3187, 0.1147, 0.5778], ["O", "4e", 0.3585, 0.575, 0.6359], ["O", "4e", 0.3874, 0.0511, 0.3268], ["O", "4e", 0.3827, 0.2296, 0.8867]], "relaxed_in": "r²SCAN", "starting_structure": "a calculated one from the Materials Project"}, "values": {"band_gap_eV": 7.12, "gap_type": "direct", "valence_top_at": "Γ", "conduction_bottom_at": "Γ", "least_direct_gap_eV": 7.12, "band_gap_with_spin_orbit_eV": 7.07, "least_direct_gap_with_spin_orbit_eV": 7.07}, "ground_state": {"method": "r²SCAN", "program": "dft", "energy_above_hull_meV_per_atom": 0, "band_gap_eV": 5.88, "band_gap_with_spin_orbit_eV": 5.81, "magnetic_order": "none"}, "notes_on_the_results": {"notes": ["The valence bands are as high at the zone-boundary point k = (0, 0.5, 0), to within 0.01 eV.", "The remaining notes are on the crystal's structure and ground state.", "Learned potentials relaxed some other structures of this formula and put them higher, and DFT didn't calculate them, so one may still be lower."], "on_the_method": {"known_error": "In our tests on 19 crystals other than halides to which it gave over 6 eV, HSE06 missed the measured gap, mostly an edge of absorption, by 0.65 eV on average, and was usually too narrow."}}, "run_times": {"this_property": ["HSE06 single point with band energies, 2 runs (40 atoms): 33 s (6 k-points, bands at 2 k-points) and 47 s (12 k-points, bands at 6 k-points) on 16 vCPUs (AMD EPYC).", "HSE06+SOC single point with band energies (40 atoms, 6 k-points, bands at 2 k-points): 89 s on 32 vCPUs (AMD EPYC).", "Together these used 69 vCPU-minutes."]}}